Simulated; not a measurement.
{"formula": "LaMg3Rh4", "space_group": "P4/mmm", "property": "electric field gradients and quadrupole couplings", "method": {"name": "r²SCAN", "program": "dft", "known_error": "In our tests on 74 crystals, 83 quadrupole couplings of various elements lay typically 10% from the measured ones, and within 25% four times in five, though small ones can be far off."}, "notes": ["The gradients are for atoms at rest. Vzz is the tensor's principal value of largest size. A coupling is the size of eQVzz/h, for the isotope's tabulated quadrupole moment Q (Stone, IAEA, INDC(NDS)-0833, 2021). A site's number counts its element's sites in the structure's order."], "caution": "Some of these results are doubtful; see the notes after them.", "values": {"sites": {"La": {"Vzz_1e21_V_per_m2": 0.78, "asymmetry": 0.0, "Vzz_axis": "along c", "isotope": "139La", "quadrupole_coupling_size_MHz": 3.86, "highest_NQR_line_MHz": 0.828}, "Mg1": {"Vzz_1e21_V_per_m2": 0.42, "asymmetry": 0.0, "isotope": "25Mg", "quadrupole_coupling_size_MHz": 2.02, "highest_NQR_line_MHz": 0.607}, "Mg2": {"Vzz_1e21_V_per_m2": -0.54, "asymmetry": 0.0, "isotope": "25Mg", "quadrupole_coupling_size_MHz": 2.61, "highest_NQR_line_MHz": 0.783}, "Mg3": {"Vzz_1e21_V_per_m2": -0.13, "asymmetry": 0.0, "isotope": "25Mg", "quadrupole_coupling_size_MHz": 0.648, "highest_NQR_line_MHz": 0.194}, "Rh": {"Vzz_1e21_V_per_m2": -4.37, "asymmetry": 0.56}}}, "structure": {"cell": {"a": 4.545, "c": 6.457}, "sites": [["La", "1a", 0, 0, 0], ["Mg", "1b", 0, 0, 0.5], ["Mg", "1c", 0.5, 0.5, 0], ["Mg", "1d", 0.5, 0.5, 0.5], ["Rh", "4i", 0, 0.5, 0.2658]], "relaxed_in": "r²SCAN", "starting_structure": "a calculated one from the Alexandria database"}, "ground_state": {"method": "r²SCAN", "program": "dft", "energy_above_hull_meV_per_atom": 52, "magnetic_order": "none"}, "notes_on_the_results": {"notes": ["At La, a coarser mesh of k-points changes the gradient by 8%.", "At Mg1, Mg2, Mg3 and Rh, a coarser mesh of k-points may change the gradient by up to a quarter, or by 0.04 × 10²¹ V/m² where it is small."]}, "run_times": {"this_property": ["r²SCAN single point with electric field gradients (8 atoms, 2,916 k-points): 13 s on 16 vCPUs (AMD EPYC).", "r²SCAN single point with electric field gradients (8 atoms, 1,372 k-points): 19 s on 4 vCPUs (AMD EPYC).", "Together these used 4.7 vCPU-minutes."]}}